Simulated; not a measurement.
{"formula": "Sc5CN4", "space_group": "I4/m", "property": "Bader charges", "method": {"name": "r²SCAN, with Bader's analysis of the density", "program": "our DFT code", "known_error": "In our tests on over 100 crystals, our DFT code's and VASP's mean charges of an element differed by 0.01 e in the median, and by about 0.3 e at most, in perchlorates, where our DFT code's match a calculation with all the electrons."}, "notes": ["Sites are numbered by element in the order of the structure's list, and are given only where an element's atoms differ by 0.05 e or more.", "A Bader charge is not an oxidation state: in a salt it's usually smaller, and in an alloy it also counts how the atoms share the space.", "Our own script averages the atoms' charges, and gives any maximum of the density on a bond between two like atoms of a non-metal or metalloid to those atoms.", "Electrons between the atoms, as in an electride, count as an atom's unless the density has a maximum there."], "structure": {"cell": {"a": 7.188, "c": 4.508}, "sites": [["Sc", "2a", 0, 0, 0], ["Sc", "8h", 0.1954, 0.3963, 0], ["C", "2b", 0, 0, 0.5], ["N", "8h", 0.0993, 0.6993, 0]], "relaxed_in": "r²SCAN", "starting_structure": "a calculated one from the Alexandria database"}, "values": {"mean_charges_e": {"Sc": 1.84, "C": -1.85, "N": -1.84}, "charges_of_unlike_sites_e": {"Sc1": 1.79, "Sc2": 1.86}, "mean_basin_volumes_Å3": {"Sc": 8.8, "C": 15.7, "N": 14.2}}, "ground_state": {"method": "r²SCAN", "program": "our DFT code", "energy_above_hull_meV_per_atom": 100, "magnetic_order": "none"}, "run_times": {"this_property": ["Our DFT code, r²SCAN single point with Bader charges (10 atoms, 768 k-points): 16 s on 4 vCPUs (AMD EPYC)."]}}